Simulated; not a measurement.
{"formula": "Sr2Co3", "space_group": "P-3m1", "property": "altermagnetism and spin splitting", "method": {"name": "r²SCAN+rVV10", "program": "dft", "known_error": "Its classing of a given order agreed with a second analysis for all 137 antiferromagnets in our tests, so it is as sure as the calculated order and structure."}, "notes": ["The remaining notes are on the crystal's structure and ground state.", "r²SCAN puts the magnetic metals Cr, Fe and Co too low in energy beside many of their compounds, so one that has been made can seem unstable, most of all where that element is among its competing phases.", "r²SCAN+rVV10 can give a metal moments that are too large, or that the real one lacks, and can choose the wrong order."], "caution": "The crystal's structure or ground state is in some doubt; see the notes after the results.", "values": {"is_altermagnet": false, "largest_spin_moment_within_a_sphere_μB": 1.81}, "structure": {"cell": {"a": 4.055, "c": 8.934}, "sites": [["Sr", "2d", "1/3", "2/3", 0.2858], ["Co", "1a", 0, 0, 0], ["Co", "2d", "1/3", "2/3", 0.9642]], "relaxed_in": "r²SCAN+rVV10", "starting_structure": "a calculated one from the Open Quantum Materials Database"}, "ground_state": {"method": "r²SCAN+rVV10", "program": "dft", "energy_above_hull_meV_per_atom": 106, "magnetic_order": "antiferromagnetic", "kind_of_order_is_decided_in_this_method": false}, "notes_on_the_results": {"notes": ["In the calculated order, spins are parallel out to 8.47 Å, and opposed in all of the Co2–Co2 pairs at 8.62 Å and in all of the Co1–Co2 pairs at 8.93 Å. An element's sites are numbered as they come in the structure. The real crystal's pattern can be another.", "It isn't an altermagnet, since a translation takes one spin's atoms to the other's, which makes the two spins' bands the same at every k-point. None of the orders that were searched is one.", "The remaining notes are on the crystal's structure and ground state.", "The magnetic order is undecided, since the lowest states are too close to rank with confidence."]}}